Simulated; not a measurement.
{"formula": "Mg6Ga5N", "space_group": "R-3c", "property": "electric field gradients and quadrupole couplings", "method": {"name": "r²SCAN", "program": "dft", "known_error": "In our tests on 74 crystals, 83 quadrupole couplings of various elements lay typically 10% from the measured ones, and within 25% four times in five, though small ones can be far off."}, "notes": ["The gradients are for atoms at rest. Vzz is the tensor's principal value of largest size. A coupling is the size of eQVzz/h, for the isotope's tabulated quadrupole moment Q (Stone, IAEA, INDC(NDS)-0833, 2021). A site's number counts its element's sites in the structure's order."], "caution": "Some of these results are doubtful; see the notes after them.", "structure": {"cell": {"a": 6.55, "c": 34.729}, "sites": [["Mg", "36f", 0.0264, 0.4445, 0.2014], ["Ga", "12c", 0, 0, 0.1869], ["Ga", "18e", 0.7652, 0, 0.25], ["N", "6b", 0, 0, 0]], "relaxed_in": "r²SCAN", "starting_structure": "a guess, made by putting other elements into another crystal's structure, and relaxing or resizing it with learned potentials"}, "values": {"sites": {"Mg": {"Vzz_1e21_V_per_m2": -1.31, "asymmetry": 0.32, "isotope": "25Mg", "quadrupole_coupling_size_MHz": 6.3, "highest_NQR_line_MHz": 1.85}, "Ga1": {"Vzz_1e21_V_per_m2": -0.58, "asymmetry": 0.0, "Vzz_axis": "along c", "isotope": "69Ga", "quadrupole_coupling_size_MHz": 2.39, "highest_NQR_line_MHz": 1.2}, "Ga2": {"Vzz_1e21_V_per_m2": 2.52, "asymmetry": 0.44, "Vzz_axis": "at 66° to its shortest bond (to Ga)", "isotope": "69Ga", "quadrupole_coupling_size_MHz": 10.4, "highest_NQR_line_MHz": 5.37}, "N": {"Vzz_1e21_V_per_m2": 0.28, "asymmetry": 0.0, "isotope": "14N", "quadrupole_coupling_size_MHz": 0.138, "highest_NQR_line_MHz": 0.103}}}, "ground_state": {"method": "r²SCAN", "program": "dft", "energy_above_hull_meV_per_atom": 62, "magnetic_order": "none"}, "notes_on_the_results": {"notes": ["At Ga1, a coarser mesh of k-points changes the gradient by 14%.", "By Löwdin's projections, Ga1's p orbital along the axis of Vzz holds 0.95 electrons, and the two across it 0.99 each on average; Ga2's p orbital along the axis of Vzz holds 0.92 electrons, and the two across it 0.95 each on average. These counts move charge from anions to cations, so they compare only between sites with like neighbours, and to about 0.03 electron. In our tests an imbalance of under 0.2 electron followed the gradient poorly.", "At Mg and N, a coarser mesh of k-points may change the gradient by up to a quarter, or by 0.04 × 10²¹ V/m² where it is small."]}, "run_times": {"this_property": ["r²SCAN single point with electric field gradients, 2 runs (24 atoms): 18 s (256 k-points) and 22 s (500 k-points) on 16 vCPUs (AMD EPYC).", "r²SCAN single point (24 atoms, 256 k-points): 31 s on 16 vCPUs (AMD EPYC).", "Together these used 19 vCPU-minutes."]}}